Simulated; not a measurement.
{"formula": "La2CoNi", "space_group": "Amm2", "property": "orbital make-up of the electronic states", "method": {"name": "r²SCAN, with Löwdin's projections of the states", "program": "our DFT code", "known_error": "In our tests on 61 crystals, our DFT code and VASP agreed within 0.05 eV on a centre and 1 point on a share nine times in ten, but another choice of orbitals often changes a share by 10 to 60% of itself, and typically moves a centre by 0.1 eV, or by 0.3 for an early metal's d and 0.7 for a metal's p."}, "notes": ["Our DFT code projects the states on free atoms' orbitals, made orthogonal by Löwdin's method, and our own script averages over energy, so counts and shares are approximate.", "A shell's centre is the mean energy of the middle 80% of its filled states, over all its element's atoms, and its marks are the means around their 10% and 90% points. Its count includes its share of the bonds, so a formally empty shell has one too.", "Energies are from the Fermi level, and states are counted down to −12 eV, or −17 for La 5d. A shell may have gaps between its marks, so its centre is a mean and needn't be a level. Weight in a distant band can pull a mark far out, and the centre too.", "Densities of states are of both spins, and are converged to about 5%, except beside narrow peaks and in dips. Those at the Fermi level are averaged over about 0.1 eV, so beside a steep edge they take in its tail.", "The rest of the states lies in shells that aren't named, such as most elements' outer s, or in no orbital, as between the atoms. Most metals' empty p shells aren't projected on, so their neighbours' counts and shares take in part of that weight.", "The d shell of La is wide enough to take in part of the neighbours' states, so its weight in the filled states and at the Fermi level can be too high.", "The f shell of La is empty in the free atom, so its count is mixed in from other states, and its weight in the filled states and at the Fermi level depends much on the projection.", "The remaining notes are on the crystal's structure and ground state.", "r²SCAN puts the magnetic metals Cr, Fe and Co too low in energy beside many of their compounds, so one that has been made can seem unstable, most of all where that element is among its competing phases.", "r²SCAN can give a metal moments that are too large, or that the real one lacks, and can choose the wrong order."], "values": {"filled_shells": {"La 5d": {"electrons_per_atom": 2.4, "centre_eV": -1.84, "lower_mark_eV": -3.6, "upper_mark_eV": -0.4}, "La 4f": {"electrons_per_atom": 0.2, "centre_eV": -1.49, "lower_mark_eV": -3.0, "upper_mark_eV": -0.3}, "Co 3d": {"electrons_per_atom": 7.8, "centre_eV": -2.15, "lower_mark_eV": -3.3, "upper_mark_eV": -0.9}, "Ni 3d": {"electrons_per_atom": 8.8, "centre_eV": -1.99, "lower_mark_eV": -2.9, "upper_mark_eV": -1.1}}, "states_at_the_fermi_level_per_eV_per_atom": 0.66, "mean_states_per_eV_per_atom_in_ranges_from_the_fermi_level": {"−1.5 to 0 eV": 1.22, "−0.3 to 0 eV": 0.71, "0 to 0.3 eV": 0.85, "0 to 1.5 eV": 1.24}, "shares_at_the_fermi_level_percent": {"La 5d": 51, "Co 3d": 16, "Ni 3d": 10, "La 4f": 5, "the rest": 18}, "states_at_the_fermi_level_per_eV_per_atom_of_its_element": {"La 5d": 0.67, "La 4f": 0.066, "Co 3d": 0.44, "Ni 3d": 0.27}}, "structure": {"cell": {"a": 3.967, "b": 3.932, "c": 12.358}, "sites": [["La", "2a", 0, 0, 0], ["La", "2b", 0.5, 0, 0.2696], ["Co", "2a", 0, 0, 0.6847], ["Ni", "2b", 0.5, 0, 0.5696]], "relaxed_in": "r²SCAN", "starting_structure": "a calculated one from the Alexandria database"}, "ground_state": {"method": "r²SCAN", "program": "our DFT code", "energy_above_hull_meV_per_atom": 89, "magnetic_order": "antiferromagnetic"}, "notes_on_the_results": {"notes": ["Within 1.5 eV of the Fermi level the density of states, per eV and atom and averaged over about 0.1 eV, is highest (2.09) at the lower end of that range. Within 1.5 eV of the Fermi level it is lowest (0.50) at −0.40 eV."]}, "run_times": {"this_property": ["Our DFT code, r²SCAN single point with density of states (8 atoms, 243 k-points, 1,734-point k-mesh for the density of states, spin-polarised): 68 s on 16 vCPUs (AMD EPYC)."]}}